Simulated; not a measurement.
{"subject": "Segregation of Cu in place of Ni to the Σ3 (111)[1-10] symmetric tilt boundary of NiAl (CsCl type)", "series": ["Guests in place of Ni at the Σ3 (111)[1-10] symmetric tilt boundary of NiAl (CsCl type), in which the guest changes", "Cu in place of Ni at the grain boundaries of NiAl (CsCl type), in which the boundary changes"], "method": "Plane-wave PAW r²SCAN, at a cutoff of 480 eV, with no spin–orbit coupling, zero-point energy or entropy. The periodic cell has 128 sites and one guest for every 0.57 nm² of the boundary, 8.1 Å from its images. Its size is fixed, and its second boundary, whose atoms are held, is 13.6 Å away. The learned potential PET-MAD proposed forms at the boundary from 24 starts. r²SCAN relaxed 2 of those forms, mostly the likeliest to be lowest. The perfect crystal, in a cell of 128 sites, was searched likewise. Throughout, the perfect crystal included, the guest replaces one Ni atom. It may prefer another sort of site, which isn't compared here. A guest beside a vacancy wasn't tried, and a large one may lie lower there. Relaxations ran to 0.015 eV/Å, looser than the program's default, on 6 k-points with a Gaussian smearing of 0.25 eV. Each energy is a single point on 35 k-points, at a smearing of 0.15 eV, with a search for lower electronic states, extrapolated to no smearing. In those the program solves a few k-points and interpolates to the rest, which isn't its default, and the search's trials take a coarser mesh. The other cells' meshes are about as dense. The other methods are such single points on r²SCAN's lowest structures, scaled to their own volume of NiAl: PBEsol (360 eV, lengths × 0.9993) and RPBE (360 eV, lengths × 1.0186). Neighbours are an element's atoms up to 1.25 times as far as its nearest. A segregation energy is a form's energy less that of the guest's lowest form in the perfect crystal, so a negative one means that the boundary binds it. Whether the guest would dissolve or precipitate isn't tested.", "known_errors": "In our tests on 6 cases in conducting compounds, twice the area moved the lowest segregation energy by 0.03 eV on average (3% of the mean size, and at most 0.05 eV), and the change in the work of separation by 0.02 eV on average (2% of the mean size, and at most 0.03 eV). Harder searches on other potentials found a form over 0.05 eV lower, in the bulk or at the boundary, in 1 of 20 random cases, and on the faces in 1 of 20. The wider cells were of NiAl, RuAl and TiN, the searches were in those, ZrN and TaN, and neither had a silicide or an antisite.", "lab_check": "Too few measurements could be compared to pass or fail our segregation energies in conducting compounds. Against the only one, a loosely measured free energy in NiAl, r²SCAN bound the guest too strongly, by 438% of the measured size.", "clean_boundary": {"method": "r²SCAN", "crystal": "CsCl type", "sigma": 3, "disorientation_deg": 60.0, "energy_J_m2": 0.834, "excess_volume_A": 0.34, "work_of_separation_J_m2": 3.69, "roomiest_hole_radius_A": 1.94, "roomiest_hole_radius_in_the_bulk_A": 1.6, "repeat_in_coincidence_cells": 1, "found_by": "A search of 665 trials on interatomic potentials, ranked by the learned PET-MAD, varied the grains' slide, the boundary's number of atoms and its repeat, at the crystal's composition. r²SCAN relaxed the lowest candidates, and this is the lowest of those that ended soundly, or the simplest that ties with it."}, "in_the_perfect_crystal": [{"form": "in place of Ni", "r²SCAN": {"site_without_the_guest": {"neighbours": "8 Al at a mean 2.48 Å and 6 Ni at a mean 2.86 Å", "Voronoi_volume_A3": 11.7}, "guest_to_neighbours_A": {"Al": [2.51, 2.51, 2.51, 2.51, 2.51, 2.51, 2.51, 2.51], "Ni": [2.87, 2.87, 2.87, 2.87, 2.87, 2.87]}, "guest_Voronoi_volume_A3": 12.1, "largest_move_of_the_host_A": 0.03, "guest_Bader_charge_e": -1.46}}], "at_the_boundary": [{"form": "in place of Ni, 1.2 Å from the plane", "such_places_per_nm2": 14.08, "r²SCAN": {"site_without_the_guest": {"neighbours": "7 Al at a mean 2.49 Å and 4 Ni at a mean 2.63 Å", "Voronoi_volume_A3": 11.8}, "guest_to_neighbours_A": {"Ni": [2.34, 2.72, 2.72, 2.72], "Al": [2.4, 2.46, 2.46, 2.46, 2.66, 2.66, 2.66]}, "guest_Voronoi_volume_A3": 12.3, "largest_move_of_the_host_A": 0.06, "guest_Bader_charge_e": -1.55, "segregation_energy_eV": -0.21}}, {"form": "in place of Ni, 2.6 Å from the plane", "such_places_per_nm2": 14.08, "r²SCAN": {"site_without_the_guest": {"neighbours": "8 Al at a mean 2.51 Å and 6 Ni at a mean 2.81 Å", "Voronoi_volume_A3": 11.9}, "guest_to_neighbours_A": {"Al": [2.5, 2.5, 2.5, 2.56, 2.56, 2.56, 2.58, 2.59], "Ni": [2.7, 2.7, 2.7, 2.93, 2.93, 2.94]}, "guest_Voronoi_volume_A3": 12.2, "largest_move_of_the_host_A": 0.05, "guest_Bader_charge_e": -1.16, "segregation_energy_eV": -0.02}}], "lowest_form": {"segregation_energy_eV": {"r²SCAN": -0.21, "PBEsol": -0.21, "RPBE": -0.19}, "agreement": "The methods agree on the sign. In r²SCAN, PBEsol and RPBE the boundary binds the guest. They span 0.02 eV, or 10% of the largest."}, "cohesion": {"method": "The cell is parted at the weakest cut that was found for the clean boundary (others may be as weak) by 13 Å of vacuum, with a dipole correction, and relaxed. The change in the work of separation is the guest's energy on the faces less that in its lowest form at the boundary (Rice and Wang's measure), so a positive one strengthens it and a negative one embrittles it. This is ideal brittle parting, with no plasticity, and it matters only as far as the guest gathers there. r²SCAN relaxed 4 of the potential's forms on the faces.", "lab_check": "Too few measurements could be compared to pass or fail our changes to cohesion in conducting compounds. r²SCAN had the right sign for 0 of 2 guests that mechanical tests find to strengthen NiAl's boundaries, or for 2 of 2 with the guest left where the cut finds it. No other compound was checked.", "doubts": ["Some of these results are doubtful; see the notes after them."], "with_the_guest_in_its_lowest_form_on_or_just_under_either_face": {"form": "0.8 Å beyond the outermost plane of a face that ends in Ni, with one Ni site left empty 2.5 Å away", "r²SCAN": {"site_without_the_guest": {"neighbours": "4 Al at a mean 2.36 Å and 3 Ni at a mean 2.69 Å"}, "guest_off_that_site_A": 2.53, "guest_to_neighbours_A": {"Ni": [2.31, 2.45, 2.45], "Al": [2.62, 2.69, 2.69]}, "largest_move_of_the_host_A": 0.2, "guest_Bader_charge_e": -0.28, "change_in_work_function_eV": -0.14, "segregation_energy_eV": -0.73}, "change_in_work_of_separation_eV_per_guest": {"r²SCAN": -0.52, "PBEsol": -0.52, "RPBE": -0.48}, "at_this_coverage": {"r²SCAN": {"J_m2": -0.15, "percent_of_the_clean_work": -4.0}}, "agreement": "The methods agree on the sign. In r²SCAN, PBEsol and RPBE it lowers the work of separation of the boundary. They span 0.04 eV, or 8% of the largest."}, "with_the_guest_left_where_that_cut_finds_it": {"form": "in place of Ni, in the outermost plane of a face that ends in Ni", "r²SCAN": {"site_without_the_guest": {"neighbours": "4 Al at a mean 2.36 Å and 3 Ni at a mean 2.69 Å"}, "guest_to_neighbours_A": {"Al": [2.37, 2.46, 2.46, 2.46], "Ni": [2.69, 2.69, 2.69]}, "largest_move_of_the_host_A": 0.06, "guest_Bader_charge_e": -0.91, "change_in_work_function_eV": -0.08, "segregation_energy_eV": -0.68}, "change_in_work_of_separation_eV_per_guest": {"r²SCAN": -0.47, "PBEsol": -0.47, "RPBE": -0.45}, "at_this_coverage": {"r²SCAN": {"J_m2": -0.13, "percent_of_the_clean_work": -3.6}}, "agreement": "The methods agree on the sign. In r²SCAN, PBEsol and RPBE it lowers the work of this parting, which isn't the easiest. They span 0.02 eV, or 4% of the largest."}, "notes_on_the_results": {"doubts": ["So its faces are metastable, and the value of a guest that disturbs them is unsure by up to about 0.7 eV."]}}, "structure": {"about": "The lowest form at the boundary, relaxed in r²SCAN, in Å, from the guest outwards. The boundary is normal to z.", "cell": [[8.1, 0.0, 0.0], [4.05, 7.015, 0.0], [0.0, 0.0, 27.127]], "atoms": "Cu 0.00 0.00 0.00; Ni 0.00 0.00 2.34; Al 0.00 0.00 -2.40; Al 2.06 1.19 -0.63; Al -2.06 1.19 -0.63; Al 0.00 -2.38 -0.63; Al 2.07 -1.19 1.17; Al 0.00 2.39 1.17; Al -2.07 -1.19 1.17; Ni -2.01 -1.16 -1.41; Ni 2.01 -1.16 -1.41; Ni 0.00 2.32 -1.41; Al -2.02 1.17 2.91; Al 0.00 -2.34 2.91; Al 2.03 1.17 2.91; Ni 2.02 1.17 -3.14; Ni -2.03 1.17 -3.14; Ni 0.00 -2.34 -3.14; Ni -4.05 0.00 -0.03; Ni -2.03 -3.50 -0.03; Ni 2.02 -1.17 3.74; Ni 0.00 2.33 3.74; Ni -2.02 -1.17 3.74; Al 0.00 2.33 -3.97; Al 2.02 -1.17 -3.97; Al -2.03 -1.17 -3.97; Ni -4.05 0.00 2.34; Ni -2.02 -3.51 2.34; Al 0.00 0.00 4.68; Al -4.05 -0.01 -2.38; Al -2.03 -3.50 -2.38; Al -4.05 -2.34 -0.64; Al 4.05 2.34 1.15; Ni -0.01 0.00 -4.85; Ni 4.05 2.34 -1.45; Al -4.05 -2.34 2.94; Ni -4.05 -2.34 -3.17; Ni 2.02 1.17 5.44; Ni -2.03 1.17 5.44; Ni 0.00 -2.34 5.44; Ni 4.05 2.34 3.73; Al 2.02 1.17 -5.64; Al -2.03 1.17 -5.64; Al -0.01 -2.34 -5.64; Al 4.05 2.34 -3.97; Al 4.05 0.00 4.68; Al 2.02 3.51 4.68; Ni 2.02 3.51 -4.83; Ni 4.04 -0.01 -4.83; Al 2.02 -1.17 6.27; Al -0.01 2.33 6.27; Al -2.03 -1.17 6.27; Ni -0.01 2.33 -6.44; Ni 2.02 -1.17 -6.44; Ni -2.03 -1.17 -6.44; Ni -6.07 -3.50 -0.03; Ni -0.01 0.00 7.13; Ni -4.05 -2.34 5.46; Al -0.01 0.00 -7.31; Al -4.06 -2.34 -5.65; Ni -6.07 -3.51 2.34; Al -6.07 -3.50 -2.38; Al 4.04 2.34 6.27; Ni 4.04 2.33 -6.44; Ni 2.02 3.50 7.13; Ni 4.04 0.00 7.13; Al 2.02 1.17 7.93; Al -0.01 -2.34 7.93; Al -2.03 1.17 7.93; Al 2.02 3.50 -7.30; Al 4.04 0.00 -7.30; Al 6.07 3.51 4.68; Ni 2.02 1.16 -8.13; Ni -2.03 1.16 -8.13; Ni -0.01 -2.34 -8.13; Ni 6.07 3.51 -4.83; Ni -0.01 2.33 8.74; Ni 2.02 -1.17 8.74; Ni -2.03 -1.17 8.74; Al 2.02 -1.18 -8.89; Al -0.01 2.33 -8.89; Al -2.04 -1.17 -8.89; Al -4.06 -2.34 7.94; Ni -4.06 -2.34 -8.13; Al -0.01 0.00 9.60; Ni -0.01 -0.01 -9.83; Ni 4.04 2.33 8.74; Ni 6.07 3.50 7.13; Al 4.04 2.33 -8.89; Al 6.07 3.50 -7.30; Al 4.04 0.00 9.60; Al 2.02 3.50 9.60; Ni 2.01 3.50 -9.83; Ni 4.04 -0.01 -9.83; Ni 2.02 1.16 10.42; Ni -2.03 1.16 10.42; Ni -0.01 -2.34 10.42; Al 2.01 1.16 -10.66; Al -2.04 1.16 -10.66; Al -0.01 -2.35 -10.66; Ni -4.06 -2.34 10.42; Al 2.02 -1.17 11.19; Al -0.01 2.33 11.19; Al -2.03 -1.17 11.19; Ni -0.01 2.33 -11.23; Ni 2.01 -1.18 -11.23; Ni -2.04 -1.18 -11.23; Al -4.06 -2.35 -10.66; Al 6.07 3.50 9.60; Ni 6.06 3.50 -9.83; Al 4.04 2.33 11.19; Ni -0.01 -0.01 12.13; Ni 4.04 2.33 -11.23; Al -0.01 -0.01 -12.41; Ni 2.01 3.50 12.13; Ni 4.04 -0.01 12.13; Al 2.01 3.50 -12.41; Al 4.04 -0.01 -12.41; Al 2.01 1.16 12.95; Al -2.04 1.16 12.95; Al -0.01 -2.35 12.95; Ni -0.01 2.33 13.53; Ni 2.01 -1.18 13.53; Ni -2.04 -1.18 13.53; Al -4.06 -2.35 12.95; Ni 6.06 3.50 12.13; Al 6.06 3.50 -12.41; Ni 4.04 2.33 13.53"}, "run_times": ["relaxations with the learned potential PET-MAD, which propose the guest's sites, 3 runs (128 atoms): 53 to 123 s each on 16 vCPUs (AMD EPYC).", "r²SCAN relaxation, 10 runs (128 atoms): 86 to 350 s each on 8 vCPUs (AMD EPYC).", "r²SCAN single point, with a search for lower electronic states, in the DFT code, 3 runs (128 atoms): 30 to 52 s each on one H200.", "PBEsol stresses of the perfect crystal, for its lattice, in the DFT code (2 atoms): 5 s on 16 vCPUs (AMD EPYC).", "PBEsol single point, with a search for lower electronic states, in the DFT code, 3 runs (128 atoms): 20 to 23 s each on one H200.", "PBEsol single point, with a search for lower electronic states, in the DFT code, 3 runs (128 atoms): 56 to 229 s each on 16 vCPUs (AMD EPYC).", "RPBE stresses of the perfect crystal, for its lattice, in the DFT code (2 atoms): 7 s on 16 vCPUs (AMD EPYC).", "RPBE single point, with a search for lower electronic states, in the DFT code, 3 runs (128 atoms): 19 to 22 s each on one H200.", "RPBE single point, with a search for lower electronic states, in the DFT code, 3 runs (128 atoms): 88 to 307 s each on 16 vCPUs (AMD EPYC).", "r²SCAN single point, with a search for lower electronic states, in the DFT code, 4 runs (128 atoms): 340 to 510 s each on 16 vCPUs (AMD EPYC).", "r²SCAN relaxation, 3 runs (128 atoms): 10 to 12 s each on one H100.", "r²SCAN single point, with a search for lower electronic states, in the DFT code (128 atoms): 51 s on one H100.", "PBEsol single point, with a search for lower electronic states, in the DFT code (128 atoms): 23 s on one H100.", "RPBE single point, with a search for lower electronic states, in the DFT code (128 atoms): 27 s on one H100."]}